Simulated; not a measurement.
{"formula": "Ca3Mg7Al2", "space_group": "R-3m", "property": "optical response and colour of a metal", "method": {"name": "r²SCAN", "program": "dft", "known_error": "In our tests on 21 metals, its reflectance near 633 nm missed the measured one by 4 percentage points in the median, but by 19 to 28 in copper, TiN and AuAl₂, and in an earlier test by 38 in VN."}, "notes": ["The spectrum is that of independent particles, without local fields or spin–orbit coupling. The free electrons' damping isn't calculated, but taken as 0.1 eV. The transitions between bands are smeared by 0.1 eV, and their lifetimes, which would smooth peaks and dips, are left out.", "A reflectance is a flat surface's at normal incidence, and the colour is that of its mirror reflection in daylight. They and ε are means over polarisations. The film is free-standing and has that mean ε, and the sunlight is AM1.5G. The sphere is far smaller than the wavelength, and a value for a range is a mean over photon energy.", "The lowest plasmon is taken as the first energy at which ε₁ rises through zero with an ε₂ under 2, or under 5 if that zero is sharp. The strongest peak of energy loss can lie far higher. Over 8 eV ε₁ often grazes zero, so the plasmon can be many eV wide, and another zero could have counted. Its energy hasn't been tested against measurement."], "values": {"unscreened_plasma_energy_of_free_electrons_eV": 3.74, "least_unscreened_plasma_energy_over_polarisations_eV": 3.39, "polarisation_of_plasmon_and_onset": "across c", "lowest_plasmon_eV": 10.84, "interband_onset_eV": null, "reflectance_percent": {"450 nm": 72, "550 nm": 72, "633 nm": 71, "650 nm": 71}, "permittivity_at_633_nm": {"ε1": -14, "ε2": 15}, "interband_ε2": {"0.5 eV": 100, "0.75 eV": 87, "1 eV": 52, "1.25 eV": 30, "1.5 eV": 20, "2 eV": 15, "3 eV": 5.9, "5 eV": 2.6}, "plasmonic_quality_−ε1/ε2_at_633_nm": 0.93, "colour_CIELAB": {"L*": 88, "a*": -1, "b*": 0, "C*": 1}, "sunlight_absorbed_by_an_opaque_piece_percent": 24, "daylight_through_a_10_nm_film_percent": 29, "width_of_hyperbolic_range_eV": 0.0, "absorption_of_a_small_sphere_in_water_um2_per_um3": {"400 to 700 nm": 18, "700 to 1350 nm": 3.1}, "mean_interband_ε2_from_800_to_2500_nm": 55}, "structure": {"cell": {"a": 6.081, "c": 29.008}, "sites": [["Ca", "3a", 0, 0, 0], ["Ca", "6c", 0, 0, 0.1443], ["Mg", "3b", 0, 0, 0.5], ["Mg", "18h", 0.1655, 0.8345, 0.2541], ["Al", "6c", 0, 0, 0.3337]], "relaxed_in": "r²SCAN", "starting_structure": "a calculated one from the Alexandria database"}, "ground_state": {"method": "r²SCAN", "program": "dft", "energy_above_hull_meV_per_atom": 64, "magnetic_order": "none"}, "notes_on_the_results": {"notes": ["The free electrons' plasma energy is 3.74 eV (3.9 across c and 3.4 along c). The plasmon is given for light polarised across c, where the crystal conducts best. With the transitions between bands, the lowest plasmon lies at 10.84 eV, where that polarisation's ε₁ rises through zero and ε₂, with the free electrons' part, is 0.09.", "For light polarised across c, the ε₂ of the transitions between bands is already over 1 at 0.3 eV, the lowest energy that is looked at, so no onset is given. A clear window, in which it stays under 1 just above the plasmon, is looked for only where the plasmon lies under 5 eV.", "The absorption of a small sphere of it in water has no strong, clear peak between 0.5 and 5 eV, but rises to 207 μm² per μm³ by 5 eV. The sphere's plasmon needs ε₁ near −3.5 and a small ε₂."]}, "run_times": {"this_property": ["r²SCAN single point with independent-particle optics (12 atoms, 196 k-points, 156 bands, k·p interpolation between the k-points): 81 s on 4 vCPUs (AMD EPYC)."]}}